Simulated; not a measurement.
{"film": "amorphous Ga–Zn oxide (Ga:Zn = 1:2)", "defect": "one added H", "method": "Plane-wave PAW DFT in VASP 6.6.1, with the potentials In_d, Ga_d_GW, Zn, O and H, at 450 eV, in a periodic amorphous cell of about 72 metal atoms, made self-consistent at the one k-point (¼, ¼, ¼). Each run begins with a rough one in PBEsol, which in a charged cell gives a BRMIX warning, as it starts from neutral atoms. Every run is a single point at a structure that r²SCAN relaxed in our DFT code, in a cell that a learned potential had quenched. A defect's structure is a minimum from a search about one site. It needn't be the lowest there, nor its charge the stable one. The cell has one defect for about 100 O, and a uniform background cancels any charge. Its O are matched to the perfect film's by the least movement, which also names any vacant site, and a distance from the defect is from the nearest of that site and its H. r²SCAN and LAK are meta-GGAs, and HSE06 is a screened hybrid. A quadrupole coupling, as NMR sees it, is C_Q = eQV_zz/h, where V_zz is the largest principal value in size of the electric field gradient at the nucleus, with the atoms at rest and no spin. η is that tensor's asymmetry, from 0 to 1, and near 1 the sign of C_Q means little. Q is 2.85783 for ²H, −25.58 for ¹⁷O, 772 for ¹¹⁵In, 107 for ⁷¹Ga and 122 for ⁶⁷Zn, in mb (Pyykkö, Mol. Phys. 116, 1328, 2018), the last good to 8%. The cores are frozen, so their polarisation is left out. The atoms described are any H, any hydroxyl's O, the nearest metal to any H on metal and, where electrons are trapped, the nearby metal or pair of metals whose spheres gain most s electrons in r²SCAN. Beside an H, those must also match the metals that hold the electrons in our DFT code. If that leaves no O or no metal, the most changed one is added, which is that within 4 Å whose 1s level the defect moves most, up or down. In, Ga and Zn count as bonded to O within 2.65, 2.35 and 2.5 Å, and to H within 2.45, 2.2 and 2.25, and H to O within 1.3.", "film's_making": "The film is modelled by 7 cubic, periodic and stoichiometric cells of 156 atoms, with no surface and no hydrogen of their own. A learned potential cooled each from a melt, at 30 K/ps from 1,900 to 700 K, at no pressure. Most compositions were cooled more slowly, but those like this one then tend to crystallise. 1 more of this film's cells was dropped for beginning to crystallise. r²SCAN relaxed the cells to zero pressure, though a cube keeps a shear stress of about 1 GPa, and aged them: it put a vacancy (neutral, and +2) or a proton at each O, or a hydride beside each metal atom, relaxed, undid that and relaxed again, and kept any form that was over 0.04 eV lower with no O–O or metal–metal bond. A wider search can still find lower ones. A sputtered or ALD film isn't made so, and its structure may differ.", "known_errors": "Against PySCF's r²SCAN with all electrons in 11 small molecules, the gradients at In, Ga and Zn were on average 10 to 12% too small with the usual potentials, and 2 to 4% with semicore ones, which free the next s and p shells. With either they were about 4% too small at O, and 3% too large at H. In four cells of amorphous InGaZnO₄, semicore potentials raised In's by 10%, Ga's by 9% and Zn's by 4%. No value here is corrected for that. In five defects' cells with the usual potentials, a cutoff of 600 eV or four k-points moved an element's in r²SCAN by under 1% on average. No larger cell was tried, and no second code has repeated a film.", "lab_check": "Against seven measured couplings of Zn, Ga and O in crystalline oxides and hydroxides, r²SCAN's median miss was 20%, which misses our bar of 15%, LAK's 20% and HSE06's 18%. r²SCAN's were 20 to 26% too small at three Ga, 43% at the one Zn, and up to 17% too large at three O. With semicore potentials, which we tried afterwards, its median miss was 18%. We found none at In or H, or in a film.", "series": "Quadrupole couplings: added H atoms in amorphous Ga–Zn oxide (Ga:Zn = 1:2)", "cell": {"name": "cell 4, site 104", "atoms_with_no_defect": "Ga24 Zn48 O84", "side_Å": 12.56, "film's_density_g/cm³": 5.14}, "charge": "−1", "hydrogen_is": "H on metal", "atoms_within_4_Å_of_the_defect_or_described_below,_by_their_numbers_in_this_cell,_xyz_in_Å": "H 156: 0.00 0.00 0.00; Zn 40: 1.29 0.52 0.76; Zn 51: -1.18 -1.10 0.68; O 88: -1.25 -1.97 -1.05; O 143: -1.90 0.07 1.99; O 75: -2.49 1.43 -0.68; O 93: 1.35 2.54 0.70; O 125: 1.74 -0.73 2.30; O 146: 1.64 -2.46 -0.56; Ga 6: -2.45 1.60 1.21; O 104: 3.25 0.59 0.40; Ga 20: 0.17 -3.08 -1.49; Zn 34: 1.90 -2.55 1.55; O 118: -1.93 -2.77 1.62; Ga 3: -1.97 2.81 -1.78; Zn 56: -0.14 3.78 0.87; Zn 45: -2.80 -1.94 -2.09; O 140: -1.65 3.10 1.91", "about_this_form": ["This form came from a search for H on metal, which usually isn't the lowest at this charge: in r²SCAN a hydroxyl beside a metal–metal bond is often lower.", "The film doesn't go back once this defect is undone, so its changes include a lasting rearrangement."], "nuclei": [{"nucleus": "²H of atom 156", "is": "an H on metal", "neighbours_(and_how_many_O_each_metal_has)": "Zn at 1.58 Å (3 O), Zn at 1.75 Å (3 O); nearest O at 2.56 and 2.75 Å", "C_Q_MHz": {"r²SCAN": 0.072, "LAK": 0.074, "HSE06": 0.074}, "η": {"r²SCAN": 0.31, "LAK": 0.3, "HSE06": 0.32}}, {"nucleus": "¹⁷O of atom 125", "is": "the most changed O within 4 Å", "neighbours_(and_how_many_O_each_metal_has)": "Zn at 1.89 Å (4 O), Zn at 1.98 Å (4 O), Zn at 2.04 Å (3 O), Zn at 2.14 Å (4 O)", "from_the_defect_Å": 2.98, "in_the_perfect_film": "Zn at 1.87 Å (3 O), Zn at 1.89 Å (4 O), Zn at 2.03 Å (4 O), Zn at 2.16 Å (4 O)", "moved_from_there_Å": 1.12, "in_the_perfect_film_in_r²SCAN": {"C_Q_MHz": 1.96, "η": 0.87}, "C_Q_MHz": {"r²SCAN": -1.87, "LAK": -1.85, "HSE06": 1.88}, "η": {"r²SCAN": 0.97, "LAK": 0.92, "HSE06": 0.99}}, {"nucleus": "⁶⁷Zn of atom 40", "is": "the nearest metal to an H on metal", "neighbours": "O at 1.99, 2.02 and 2.04 Å; H at 1.58 Å; nearest metal Zn at 2.80 Å", "from_the_defect_Å": 1.58, "in_the_perfect_film": "O at 1.87, 1.89 and 1.95 Å; nearest metal Zn at 2.85 Å", "moved_from_there_Å": 0.41, "in_the_perfect_film_in_r²SCAN": {"C_Q_MHz": 48.4, "η": 0.53}, "C_Q_MHz": {"r²SCAN": 29.2, "LAK": 29.6, "HSE06": 29.9}, "η": {"r²SCAN": 0.66, "LAK": 0.65, "HSE06": 0.69}}], "other_atoms_within_4_Å": {"columns": "the atom (and its neighbours), its distance from the defect in Å, C_Q in MHz in the perfect film in r²SCAN, the same here in r²SCAN, LAK and HSE06, and η here in r²SCAN", "rows": ["Zn 51 (3 O and 1 H, was 4 O) 1.75 -25.0 44.3 45.2 45.0 0.53", "O 88 (GaZn2) 2.56 4.87 4.51 4.23 4.60 0.33", "O 143 (GaZn2, was GaZn3) 2.75 4.39 5.11 4.72 5.29 0.07", "O 75 (Ga3) 2.95 4.86 4.79 4.45 4.94 0.12", "O 93 (Zn4) 2.96 2.15 -1.72 -1.55 -1.82 0.49", "O 146 (Ga2Zn) 3.01 -4.47 4.96 4.58 5.14 0.82", "Ga 6 (4 O) 3.17 21.3 23.7 23.7 24.6 0.02", "O 104 (Zn4) 3.32 1.88 1.48 1.28 1.60 0.49", "Ga 20 (4 O) 3.42 10.1 9.2 9.3 9.8 0.81", "Zn 34 (4 O) 3.54 16.1 20.9 21.5 21.6 0.78", "O 118 (GaZn3) 3.74 -1.55 -1.91 -1.86 -1.99 0.25", "Ga 3 (4 O) 3.87 14.6 14.4 14.3 14.7 0.53", "Zn 56 (4 O) 3.88 10.5 11.5 11.6 11.8 0.94", "Zn 45 (4 O) 3.99 25.0 27.4 27.9 27.8 0.69", "O 140 (Ga2Zn) 3.99 6.28 6.24 5.79 6.46 0.48"]}, "run_times": ["r²SCAN ground state, with core levels and field gradients, in VASP, 2 runs (156 to 157 atoms): 521 to 585 s each on 16 vCPUs (AMD EPYC, Intel Xeon).", "LAK ground state, with core levels and field gradients, in VASP (157 atoms): 577 s on 16 vCPUs (AMD EPYC).", "HSE06 ground state, with core levels and field gradients, in VASP (157 atoms): 3,220 s on 16 vCPUs (Intel Xeon)."]}